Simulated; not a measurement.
{"material": "amorphous ZrSiO₄", "defect": "W in place of Zr", "method": "These results are calculated by density functional theory, in the hybrid HSE06 unless a key names another functional. The film is modelled by 6 periodic cells, with no surface, which were chosen from 8 for a low energy, a wide gap and few dangling bonds. First the learned potential PET-MAD-S 1.6 quenched them from the melt at about 70 K/ps, with springs to keep hot anions from pairing. r²SCAN then aged each by keeping whichever of over 100 local disturbances lowered it, and r²SCAN+rVV10 relaxed it to zero stress. Plain r²SCAN then relaxed its atoms once more. Each site is a random Zr atom of a cell. The film only relaxes about the defect, and isn't melted or annealed with it, so an impurity that was there during growth may be bonded otherwise. Our plane-wave PAW DFT code relaxed each charge at fixed volume and spin, first in r²SCAN (500 eV) from distorted starts and from the neighbouring charges' structures, and then in HSE06 (450 eV) from the best of those, at Γ. Spin–orbit coupling and zero-point motion are left out. Charged cells have Kumagai and Oba's correction, and vertical levels that of Gake et al., both in our own code, with the film's dielectric constants from perturbation theory in r²SCAN, at Γ in one to three of its cells.", "known_error": "In our tests, mostly on vacancies, H and main-group guests in oxides and nitrides, a site's thermodynamic level in HSE06 moved by 0.05 eV in VASP at the same structures (root mean square), by 0.2 in a cell four times as large, and by 0.2 with 60% more starts, which moved a mean of six sites by 0.1. Most hardly moved, and a few by 1 eV or more. Those starts moved HSE06's vertical levels by 0.4 eV, and formation energies in both HSE06 and r²SCAN by 0.2, apart from two sites in Si₃N₄. Where we compared them, HSE06's gaps of such cells lay from about 1.5 eV under measured ones (SiO₂ and AlN) to about 1 over (Nb₂O₅), so whether a level near an edge is in a real film's gap isn't settled.", "check_against_measurements": "In HSE06, eleven vertical levels in amorphous oxides were 0.9 eV from measured absorption, photoemission and detrapping energies (root mean square), which misses our bar of 0.6, though an absorption also has the attraction that these leave out. The error in a change was 1.2 eV, against 2.1 for predicting none. HSE06's thermodynamic levels in two silicate glasses failed against redox potentials in melts: under 80% of pairs were in order, and changes were worse than predicting none. A melt compensates each charge and these cells don't, and the errors follow the defect's charge, by about 1 eV for each unit.", "definitions": "A level is the Fermi level at which two relaxed charges are equal in energy, whatever barrier lies between them. A vertical level keeps the atoms of its first charge, and has no attraction between electron and hole. Each method's edges are its own highest filled and lowest empty levels of the same cell with nothing added. They can be tail states, and they and the film's own traps can lie on the miscoordinated atoms that a fast quench leaves. U is the level at which a charge gains an electron less that at which it loses one. It is given only at sites where every carrier is on or beside the defect, and the spin on the W changes in both steps with no bond between anions made or broken, so its mean needn't be the difference of the mean levels. A carrier counts as spread if under about half of it lies in a sphere of 15 atoms' volume. So small a cell can't hold a shallow, hydrogen-like state. A state with no unpaired electron is spin-restricted. Each method has its own state of each charge, which is the lowest that it found, except that one with a spread carrier has to be 0.7 eV lower to count, and one with a carrier trapped elsewhere 0.5 eV. Charges that weren't tried can be lower, as the film itself can trap further carriers. A bond is any contact within 0.45 Å of the covalent radii's sum that no third atom bridges at over 80°. Formation energies have the Fermi level at the method's own valence edge, and exchange atoms with bcc W and ω-Zr. They leave out what the glass itself gained, where undoing the defect shows a gain. If the W held all the change, its formal valence would be the charge plus 4.", "charges_tried": ["+2", "+1", "0", "−1"], "sites": 6, "levels": [{"charges": "+2/+1", "above_valence_edge_in_hse06_ev": {"mean": 2.74, "standard_deviation": 0.43, "sites": 6}, "below_conduction_edge_in_hse06_ev": {"mean": 2.83, "standard_deviation": 0.43, "sites": 6}, "above_valence_edge_by_site_in_hse06_ev": [3.15, 2.12, 3.24, 2.81, 2.72, 2.39], "above_valence_edge_in_r2scan_ev": {"mean": 2.08, "standard_deviation": 0.41, "sites": 6}}, {"charges": "+1/0", "above_valence_edge_in_hse06_ev": {"mean": 3.7, "standard_deviation": 0.23, "sites": 6}, "below_conduction_edge_in_hse06_ev": {"mean": 1.87, "standard_deviation": 0.28, "sites": 6}, "above_valence_edge_by_site_in_hse06_ev": [3.99, 3.86, 3.53, 3.72, 3.74, 3.36], "above_valence_edge_in_r2scan_ev": {"mean": 3.0, "standard_deviation": 0.18, "sites": 6}}, {"charges": "0/−1", "above_valence_edge_in_hse06_ev": {"mean": 4.61, "standard_deviation": 0.38, "sites": 6}, "below_conduction_edge_in_hse06_ev": {"mean": 0.96, "standard_deviation": 0.38, "sites": 6}, "above_valence_edge_by_site_in_hse06_ev": [5.19, 4.06, 4.48, 4.78, 4.41, 4.72], "above_valence_edge_in_r2scan_ev": {"mean": 3.77, "standard_deviation": 0.41, "sites": 6}}], "vertical_levels": [{"from_charge": "+2", "to_charge": "+1", "above_valence_edge_in_hse06_ev": {"mean": 3.99, "standard_deviation": 0.49, "sites": 6}, "below_conduction_edge_in_hse06_ev": {"mean": 1.57, "standard_deviation": 0.51, "sites": 6}, "above_valence_edge_by_site_in_hse06_ev": [4.42, 3.36, 4.58, 4.21, 3.87, 3.52]}, {"from_charge": "+1", "to_charge": "+2", "above_valence_edge_in_hse06_ev": {"mean": 1.43, "standard_deviation": 0.38, "sites": 6}, "below_conduction_edge_in_hse06_ev": {"mean": 4.14, "standard_deviation": 0.35, "sites": 6}, "above_valence_edge_by_site_in_hse06_ev": [1.78, 0.82, 1.85, 1.37, 1.53, 1.23]}, {"from_charge": "+1", "to_charge": "0", "above_valence_edge_in_hse06_ev": {"mean": 5.09, "standard_deviation": 0.3, "sites": 6}, "below_conduction_edge_in_hse06_ev": {"mean": 0.47, "standard_deviation": 0.31, "sites": 6}, "above_valence_edge_by_site_in_hse06_ev": [5.21, 5.2, 5.47, 4.82, 5.21, 4.64]}, {"from_charge": "0", "to_charge": "+1", "above_valence_edge_in_hse06_ev": {"mean": 2.33, "standard_deviation": 0.24, "sites": 6}, "below_conduction_edge_in_hse06_ev": {"mean": 3.24, "standard_deviation": 0.3, "sites": 6}, "above_valence_edge_by_site_in_hse06_ev": [2.66, 2.14, 2.14, 2.54, 2.41, 2.09]}, {"from_charge": "0", "to_charge": "−1", "above_valence_edge_in_hse06_ev": {"mean": 5.67, "standard_deviation": 0.37, "sites": 3}, "below_conduction_edge_in_hse06_ev": {"mean": -0.09, "standard_deviation": 0.31, "sites": 3}, "above_valence_edge_by_site_in_hse06_ev": [null, 5.28, 5.69, null, 6.03, null], "notes_on_hse06": ["At 3 of the 6 sites there is no value, as a carrier lay away from the defect, the orbital nearest the gap wasn't the defect's, the changed state wasn't found on it, or a calculation failed. The mean leaves such sites out.", "At 2 of the 6 sites it lies within the conduction band."]}, {"from_charge": "−1", "to_charge": "0", "above_valence_edge_in_hse06_ev": {"mean": 3.07, "standard_deviation": 0.6, "sites": 6}, "below_conduction_edge_in_hse06_ev": {"mean": 2.5, "standard_deviation": 0.65, "sites": 6}, "above_valence_edge_by_site_in_hse06_ev": [3.64, 2.79, 3.26, 3.68, 2.1, 2.92]}], "u_by_charge_in_hse06_ev": {"+1": {"mean": 0.96, "standard_deviation": 0.47, "sites": 6}, "0": {"mean": 0.91, "standard_deviation": 0.42, "sites": 6}}, "states_in_hse06": [{"charge": "+2", "sites_where_it_is_the_lowest_of_the_charges_tried_somewhere_in_the_gap": 6, "sites_by_unpaired_electrons": {"0": 6}, "bonds_of_the_added_W": {"O": {"mean_number": 5.7, "mean_length_angstrom": 1.92}}, "formation_energy_in_r2scan_ev": {"mean": 1.14, "standard_deviation": 0.55, "sites": 6}}, {"charge": "+1", "sites_by_where_its_carriers_lie": {"on or beside the defect": 6}, "sites_where_it_is_the_lowest_of_the_charges_tried_somewhere_in_the_gap": 6, "sites_by_unpaired_electrons": {"1": 6}, "sites_by_element_with_most_spin": {"W": 6}, "spin_on_the_added_W_where_the_state_has_unpaired_electrons": {"mean": 0.75, "standard_deviation": 0.03, "sites": 6}, "bonds_of_the_added_W": {"O": {"mean_number": 5.7, "mean_length_angstrom": 1.98}}, "formation_energy_in_r2scan_ev": {"mean": 3.22, "standard_deviation": 0.27, "sites": 6}}, {"charge": "0", "sites_by_where_its_carriers_lie": {"on or beside the defect": 6}, "sites_where_it_is_the_lowest_of_the_charges_tried_somewhere_in_the_gap": 6, "sites_by_unpaired_electrons": {"2": 6}, "sites_by_element_with_most_spin": {"W": 6}, "spin_on_the_added_W_where_the_state_has_unpaired_electrons": {"mean": 1.5, "standard_deviation": 0.04, "sites": 6}, "bonds_of_the_added_W": {"O": {"mean_number": 5.7, "mean_length_angstrom": 2.04}}, "formation_energy_in_r2scan_ev": {"mean": 6.22, "standard_deviation": 0.13, "sites": 6}}, {"charge": "−1", "sites_by_where_its_carriers_lie": {"on or beside the defect": 6}, "sites_where_it_is_the_lowest_of_the_charges_tried_somewhere_in_the_gap": 6, "sites_by_unpaired_electrons": {"3": 5, "1": 1}, "sites_by_element_with_most_spin": {"W": 6}, "spin_on_the_added_W_where_the_state_has_unpaired_electrons": {"mean": 2.0, "standard_deviation": 0.59, "sites": 6}, "bonds_of_the_added_W": {"O": {"mean_number": 5.5, "mean_length_angstrom": 2.1}, "Si": {"mean_number": 0.2, "mean_length_angstrom": 2.56}}, "formation_energy_in_r2scan_ev": {"mean": 9.99, "standard_deviation": 0.49, "sites": 6}}], "film": {"cells": 6, "atoms_in_a_cell": {"O": 72, "Si": 18, "Zr": 18}, "atoms_of_all_its_cells_by_number_of_bonds_in_r2scan": {"O": {"2": 202, "3": 216, "4": 14}, "Si": {"4": 105, "5": 3}, "Zr": {"5": 14, "6": 57, "7": 35, "8": 2}}, "density_in_r2scan_rvv10_g_per_cm3": 3.78, "static_dielectric_constant_in_r2scan": 10.42, "electronic_dielectric_constant_in_r2scan": 3.32, "gap_in_hse06_ev": 5.57, "gap_in_r2scan_ev": 4.33, "cells_found_to_trap_one_hole_stably_with_nothing_added_in_hse06": "6 of 6", "level_of_that_hole_above_valence_edge_in_hse06_ev": {"mean": 0.85, "standard_deviation": 0.1, "sites": 6}, "cells_found_to_trap_one_electron_stably_with_nothing_added_in_hse06": "6 of 6", "level_of_that_electron_above_valence_edge_in_hse06_ev": {"mean": 5.01, "standard_deviation": 0.16, "sites": 6}}, "run_times": ["a batch of r²SCAN relaxations in our DFT code, 100 runs (108 atoms): 12 to 872 s each on 16 vCPUs (AMD EPYC).", "a batch of HSE06 relaxations in our DFT code, 40 runs (108 atoms): 34 to 541 s each on 16 vCPUs (AMD EPYC, Intel Xeon).", "a batch of HSE06 single points in our DFT code, 6 runs (108 atoms): 342 to 445 s each on 16 vCPUs (AMD EPYC)."]}